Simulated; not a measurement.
{"material": "amorphous Hf₀.₉Al₀.₁O₁.₉₅ on monolayer WS₂", "family": "amorphous insulators on monolayer channels", "design": {"channel": "WS2", "host": "Hf", "guest": "Al", "share": 0.1, "nitrogen": 0}, "what": "one cell of amorphous Hf₀.₉Al₀.₁O₁.₉₅", "formula": "Al4Hf31O68", "method": "Quenched from the melt with the learned potential PET-MAD, which also gave the vibrations, and relaxed with its cell in r²SCAN (our DFT code). The gap with vibrations is from one snapshot, so its difference from the gap at rest is noisy. A gap is at Γ. It passes over one filled level for every 20 anions, and up to as many empty ones that are spread over fewer than ten atoms. The optical permittivity is from r²SCAN in VASP.", "check_against_measurements": {"summary": "This method failed its check, against 20 barriers for holes by photoemission on MoS₂ and WS₂ of one or more layers. A change of insulator was 1.31 eV off (root mean square), where 0.5 was allowed and predicting no change gives 1.28. The values were 1.0 eV off, and the worst, one each of TiO₂ and ZnO, 2.5 eV. Three changes of channel on silica were 0.95 eV off, against 0.57. Six conduction edges by internal photoemission were from 0.4 eV too low to 1.4 eV too high. These figures are from before hydrogen was tethered to the anions in the melt. The channel's gap, which the barrier for electrons subtracts, is unchecked, as are the density, the permittivity and the bonds.", "properties": {}}, "caveats": ["By our own rule, a cell is partly crystallised if its cations' strongest Bragg peak is over half a perfect crystal's. Glassy ones have 0.15 to 0.4 of it, and some lie between.", "The hybrid's gaps of these glasses can miss those of real films by about 2 eV either way. Silica's is 9.9 eV against a measured 8.9 (Afanas'ev and Stesmans, 2000)."], "quench_ps": 14.1, "partly_crystallised": false, "density_g_cm3": 8.626, "optical_permittivity_zz": 4.134, "gap_ev": {"r2scan": 4.695, "hse06": 5.797, "dielectric_dependent_pbe0": 6.482, "dielectric_dependent_pbe0_with_vibrations": 6.07}, "cations": {"Al": {"anions_around": 4.75, "median_bond_angstrom": 1.837}, "Hf": {"anions_around": 6.419, "median_bond_angstrom": 2.112}}, "largest_force_left_ev_angstrom": 0.04, "structure_from_learned_potential": {"lattice_angstrom": [[10.914, 0.0, 0.0], [0.0, 10.914, 0.0], [0.0, 0.0, 10.914]], "sites_fractional": [["O", 0.6304, 0.6241, 0.4966], ["Hf", 0.9195, 0.5708, 0.6709], ["Hf", 0.4341, 0.7458, 0.6278], ["Hf", 0.2143, 0.8952, 0.0473], ["O", 0.8133, 0.3795, 0.8886], ["O", 0.3704, 0.8062, 0.1208], ["O", 0.6336, 0.1779, 0.0859], ["Hf", 0.9745, 0.107, 0.1161], ["Hf", 0.246, 0.214, 0.9902], ["Hf", 0.4518, 0.4439, 0.1836], ["O", 0.4125, 0.5384, 0.6459], ["O", 0.3826, 0.2878, 0.0978], ["Hf", 0.3439, 0.035, 0.7545], ["Hf", 0.8041, 0.2741, 0.7303], ["O", 0.1406, 0.3046, 0.8448], ["O", 0.7872, 0.8074, 0.434], ["O", 0.2436, 0.9362, 0.8658], ["O", 0.2072, 0.7165, 0.9679], ["Hf", 0.7174, 0.3138, 0.1837], ["O", 0.9503, 0.1592, 0.7436], ["Hf", 0.5565, 0.7861, 0.0897], ["Al", 0.996, 0.1331, 0.4114], ["O", 0.3542, 0.2114, 0.8318], ["O", 0.2417, 0.377, 0.6164], ["O", 0.0444, 0.901, 0.7017], ["O", 0.0054, 0.4438, 0.3208], ["O", 0.7489, 0.5787, 0.765], ["Hf", 0.7453, 0.9568, 0.331], ["O", 0.8807, 0.0254, 0.4617], ["Hf", 0.0262, 0.6341, 0.3401], ["O", 0.0978, 0.9724, 0.1757], ["O", 0.9077, 0.5774, 0.4798], ["Hf", 0.7044, 0.6577, 0.3346], ["O", 0.5485, 0.293, 0.2705], ["O", 0.8552, 0.7486, 0.6673], ["O", 0.989, 0.2621, 0.5116], ["O", 0.885, 0.2873, 0.1077], ["Hf", 0.9381, 0.6751, 0.0417], ["O", 0.6608, 0.8471, 0.9394], ["O", 0.31, 0.483, 0.9], ["O", 0.6739, 0.8146, 0.2292], ["O", 0.313, 0.0628, 0.0806], ["Hf", 0.3707, 0.3914, 0.7664], ["O", 0.5555, 0.6695, 0.7485], ["O", 0.0029, 0.8334, 0.9449], ["O", 0.6181, 0.4349, 0.0834], ["Al", 0.1313, 0.8961, 0.3167], ["O", 0.8545, 0.0139, 0.2091], ["O", 0.4746, 0.1089, 0.5814], ["Al", 0.3324, 0.6159, 0.9889], ["O", 0.5271, 0.6374, 0.2409], ["O", 0.2202, 0.1192, 0.6312], ["Hf", 0.3255, 0.702, 0.2824], ["O", 0.3773, 0.4301, 0.3438], ["O", 0.3158, 0.5627, 0.1428], ["O", 0.8928, 0.6857, 0.2233], ["O", 0.3889, 0.6785, 0.4607], ["O", 0.5956, 0.0568, 0.3365], ["O", 0.3507, 0.9148, 0.6086], ["Hf", 0.3167, 0.4988, 0.4908], ["O", 0.9747, 0.3967, 0.719], ["O", 0.5984, 0.8646, 0.6359], ["O", 0.1467, 0.7513, 0.2211], ["O", 0.7681, 0.6433, 0.0013], ["O", 0.5407, 0.9743, 0.094], ["Hf", 0.9974, 0.4087, 0.9203], ["Hf", 0.6064, 0.5098, 0.6327], ["Hf", 0.1028, 0.2603, 0.667], ["Hf", 0.9603, 0.9966, 0.8433], ["O", 0.3017, 0.7271, 0.7449], ["O", 0.6821, 0.1683, 0.8185], ["Hf", 0.7026, 0.778, 0.7674], ["Hf", 0.8618, 0.392, 0.4305], ["O", 0.8454, 0.0538, 0.978], ["Hf", 0.6499, 0.5212, 0.9238], ["O", 0.0206, 0.2066, 0.2709], ["Hf", 0.6263, 0.0466, 0.6786], ["O", 0.3847, 0.1474, 0.355], ["O", 0.1126, 0.3057, 0.0711], ["Hf", 0.3051, 0.0353, 0.4721], ["O", 0.7509, 0.4782, 0.2981], ["O", 0.1978, 0.5889, 0.3835], ["Hf", 0.1323, 0.7496, 0.7925], ["O", 0.5132, 0.0118, 0.825], ["O", 0.5555, 0.4127, 0.7996], ["O", 0.0868, 0.0817, 0.9632], ["O", 0.7625, 0.2533, 0.3595], ["O", 0.7749, 0.4148, 0.5988], ["O", 0.7066, 0.1813, 0.5829], ["Hf", 0.6597, 0.0416, 0.9602], ["O", 0.1234, 0.033, 0.4201], ["O", 0.7882, 0.9578, 0.7527], ["O", 0.9989, 0.5039, 0.0841], ["Hf", 0.5691, 0.2181, 0.4481], ["Hf", 0.4692, 0.1278, 0.1841], ["Al", 0.0156, 0.3597, 0.1863], ["O", 0.0424, 0.805, 0.425], ["O", 0.9959, 0.5912, 0.8664], ["O", 0.2937, 0.886, 0.3533], ["O", 0.5248, 0.3694, 0.5376], ["O", 0.5007, 0.6317, 0.9844], ["O", 0.0822, 0.6464, 0.6511], ["Hf", 0.9302, 0.8685, 0.5504]]}, "structure_after_r2scan": {"lattice_angstrom": [[10.829, -0.242, -0.25], [-0.242, 10.928, 0.159], [-0.25, 0.159, 10.959]], "sites_fractional": [["O", 0.616, 0.6086, 0.5076], ["Hf", 0.9185, 0.5703, 0.6625], ["Hf", 0.4326, 0.7356, 0.6453], ["Hf", 0.2013, 0.8957, 0.0493], ["O", 0.904, 0.3213, 0.8985], ["O", 0.3639, 0.8134, 0.1227], ["O", 0.6271, 0.191, 0.0873], ["Hf", 0.9833, 0.1265, 0.1118], ["Hf", 0.2494, 0.2057, 0.9863], ["Hf", 0.4437, 0.4484, 0.1836], ["O", 0.4083, 0.5344, 0.6496], ["O", 0.3765, 0.2909, 0.1014], ["Hf", 0.3491, 0.0352, 0.7554], ["Hf", 0.8157, 0.2911, 0.7407], ["O", 0.1634, 0.2916, 0.8208], ["O", 0.7727, 0.8018, 0.448], ["O", 0.2437, 0.9311, 0.8642], ["O", 0.1869, 0.7151, 0.9733], ["Hf", 0.7123, 0.3279, 0.1887], ["O", 0.9525, 0.1576, 0.7301], ["Hf", 0.549, 0.7968, 0.1007], ["Al", 0.9883, 0.1234, 0.3842], ["O", 0.3625, 0.2044, 0.8394], ["O", 0.2321, 0.3775, 0.6022], ["O", 0.0324, 0.912, 0.7069], ["O", 0.9971, 0.453, 0.3041], ["O", 0.7446, 0.4693, 0.7836], ["Hf", 0.7539, 0.9573, 0.3406], ["O", 0.8901, 0.0083, 0.4795], ["Hf", 0.0211, 0.6406, 0.32], ["O", 0.0904, 0.9774, 0.1691], ["O", 0.9108, 0.5872, 0.4687], ["Hf", 0.6878, 0.6554, 0.3518], ["O", 0.5438, 0.2957, 0.2737], ["O", 0.8308, 0.7285, 0.681], ["O", 0.988, 0.2535, 0.488], ["O", 0.8757, 0.2932, 0.1309], ["Hf", 0.9523, 0.6704, 0.0152], ["O", 0.6546, 0.8573, 0.9591], ["O", 0.27, 0.4845, 0.8979], ["O", 0.6876, 0.8168, 0.2319], ["O", 0.3146, 0.0597, 0.0835], ["Hf", 0.3399, 0.388, 0.7686], ["O", 0.5814, 0.6463, 0.7616], ["O", 0.0078, 0.8403, 0.9387], ["O", 0.6109, 0.4533, 0.0866], ["Al", 0.1271, 0.9021, 0.3107], ["O", 0.8832, 0.0544, 0.2546], ["O", 0.4741, 0.0917, 0.5869], ["Al", 0.3168, 0.6205, 0.9807], ["O", 0.5175, 0.6522, 0.2494], ["O", 0.2263, 0.118, 0.6269], ["Hf", 0.3223, 0.7081, 0.2836], ["O", 0.3874, 0.444, 0.3481], ["O", 0.3093, 0.5639, 0.1381], ["O", 0.9011, 0.6824, 0.1843], ["O", 0.3833, 0.6871, 0.471], ["O", 0.6061, 0.0539, 0.3462], ["O", 0.3339, 0.8987, 0.6209], ["Hf", 0.3144, 0.5025, 0.4868], ["O", 0.9954, 0.404, 0.6951], ["O", 0.5854, 0.859, 0.6652], ["O", 0.1466, 0.7609, 0.2114], ["O", 0.7775, 0.6543, 0.9391], ["O", 0.545, 0.9818, 0.1088], ["Hf", 0.0553, 0.4195, 0.8986], ["Hf", 0.6035, 0.4846, 0.6404], ["Hf", 0.0964, 0.2446, 0.6429], ["Hf", 0.9578, 0.0066, 0.8428], ["O", 0.3078, 0.7087, 0.7729], ["O", 0.6929, 0.1747, 0.8221], ["Hf", 0.7077, 0.7849, 0.7977], ["Hf", 0.8689, 0.3941, 0.4263], ["O", 0.8478, 0.0497, 0.9932], ["Hf", 0.623, 0.5312, 0.9186], ["O", 0.0537, 0.2212, 0.262], ["Hf", 0.632, 0.0478, 0.6876], ["O", 0.3932, 0.1381, 0.3598], ["O", 0.1105, 0.2996, 0.0551], ["Hf", 0.3045, 0.026, 0.4764], ["O", 0.7415, 0.4889, 0.3033], ["O", 0.1941, 0.5909, 0.3742], ["Hf", 0.1367, 0.766, 0.7894], ["O", 0.5181, 0.0176, 0.8341], ["O", 0.5187, 0.4121, 0.8198], ["O", 0.093, 0.0813, 0.9621], ["O", 0.7562, 0.2608, 0.3634], ["O", 0.7809, 0.4207, 0.5825], ["O", 0.7101, 0.1789, 0.5861], ["Hf", 0.6594, 0.0535, 0.9716], ["O", 0.1253, 0.0345, 0.4106], ["O", 0.7843, 0.9572, 0.7691], ["O", 0.0197, 0.5041, 0.0629], ["Hf", 0.572, 0.2129, 0.4506], ["Hf", 0.4688, 0.1291, 0.1894], ["Al", 0.0231, 0.3684, 0.1745], ["O", 0.0254, 0.8093, 0.4015], ["O", 0.0107, 0.6006, 0.838], ["O", 0.2902, 0.8852, 0.3551], ["O", 0.5166, 0.3494, 0.5517], ["O", 0.4859, 0.6439, 0.9858], ["O", 0.0608, 0.695, 0.6285], ["Hf", 0.9352, 0.8412, 0.5535]]}, "run_times": ["r²SCAN and HSE06 on the channel in our DFT code, 2 runs (3 to 12 atoms): 22 to 28 s each on 16 vCPUs (AMD EPYC, Intel Xeon).", "melt, quench and vibrations of the glass with PET-MAD, 6 runs (103 atoms): 2,058 to 2,235 s each on 4 vCPUs (AMD EPYC).", "r²SCAN relaxation of the glass in our DFT code, 6 runs (103 atoms): 117 to 565 s each on 16 vCPUs (AMD EPYC, Intel Xeon).", "levels of the glass in our DFT code, once with HSE06 and twice with dielectric-dependent PBE0, 6 runs (103 atoms): 446 to 1,844 s each on 16 vCPUs (AMD EPYC, Intel Xeon).", "melt and quench of the film with PET-MAD, 16 runs (124 atoms): 1,739 to 2,379 s each on 4 vCPUs (AMD EPYC).", "relaxation of the sheet on the film with PET-MAD and D3, 16 runs (160 atoms): 308 to 636 s each on 4 vCPUs (AMD EPYC, Intel Xeon).", "r²SCAN+rVV10 relaxation of the stack in our DFT code, 16 runs (160 atoms): 86 to 168 s each on 16 vCPUs (AMD EPYC, Intel Xeon)."]}